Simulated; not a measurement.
{"formula": "K2CrOF5", "space_group": "Cmcm", "property": "electronic permittivity and Born charges", "method": {"name": "HSE06 perturbation theory, with the ions held, on the structure from r²SCAN+U (U = 1 eV on Cr), in its magnetic order", "program": "dft", "known_error": "In our tests of HSE06 on 15 magnetic insulators, beside four in which it gave no value or didn't finish, the electronic permittivity was typically 6% from the measured one, and no crystal's mean error was much over 10%, except in two compounds of Eu, whose values were 20 and 51% too high."}, "notes": ["The indices and the reflectance, at normal incidence, hold well below the gap and above the vibrations, and the polarisability is by Clausius and Mossotti's relation. A single permittivity is a mean over directions, and the single index and the reflectance follow from the mean electronic permittivity. The principal indices are listed lowest first, and the birefringence is their spread.", "Tensors have x along a and y in the plane of a and b, and a Born tensor is that of the atom at its site's listed position, with a row for each direction of the field. An element's sites are numbered in the structure's order.", "The structure's stability wasn't tested in HSE06.", "The remaining notes are on the crystal's structure and ground state.", "In our tests on five chlorides and bromides, the gap in r²SCAN with a U was up to 1.5 eV too narrow. We have tested no fluoride, whose gap may be several eV too narrow.", "r²SCAN+U can choose the wrong magnetic order, or give one to a crystal that really has none."], "caution": "The crystal's structure or ground state is in some doubt; see the notes after the results.", "values": {"electronic_permittivity": 2.2, "refractive_index": 1.48, "principal_refractive_indices": [1.465, 1.469, 1.518], "birefringence": 0.054, "reflectance_below_the_gap": 0.038, "electronic_polarisability_Å3_per_formula_unit": 9.22, "electronic_permittivity_tensor": [[2.15, 0, 0], [0, 2.31, 0], [0, 0, 2.16]], "born_charges_e": [{"site": "K", "mean": 1.18, "tensor": [[1.18, 0, 0], [0, 1.18, 0.03], [0, 0.05, 1.19]]}, {"site": "Cr", "mean": 3.4, "tensor": [[3.49, 0, 0], [0, 3.17, 0], [0, 0, 3.55]]}, {"site": "O", "mean": -0.76, "tensor": [[-0.55, 0, 0], [0, -1.19, 0], [0, 0, -0.54]]}, {"site": "F1", "mean": -1.15, "tensor": [[-0.84, 0, 0], [0, -1.74, 0], [0, 0, -0.88]]}, {"site": "F2", "mean": -0.97, "tensor": [[-0.65, 0, 0], [0, -0.66, -0.08], [0, -0.11, -1.59]]}, {"site": "F3", "mean": -0.96, "tensor": [[-1.58, 0.09, 0], [0.16, -0.64, 0], [0, 0, -0.66]]}]}, "structure": {"cell": {"a": 8.482, "b": 7.763, "c": 8.202}, "sites": [["K", "8e", 0.217, 0, 0], ["Cr", "4c", 0, 0.2928, 0.25], ["O", "4c", 0, 0.4945, 0.25], ["F", "4c", 0, 0.0427, 0.25], ["F", "8f", 0, 0.2665, 0.0269], ["F", "8g", 0.2161, 0.265, 0.25]], "relaxed_in": "r²SCAN+U (U = 1 eV on Cr)", "starting_structure": "a calculated one from the Materials Project"}, "ground_state": {"method": "r²SCAN+U", "program": "dft", "energy_above_hull_meV_per_atom": 52, "magnetic_order": "antiferromagnetic", "kind_of_order_is_decided_in_this_method": false}, "notes_on_the_results": {"notes": ["The remaining notes are on the crystal's structure and ground state.", "The crystal's relaxation began in space group C2/c with 18 atoms in the primitive cell, and ended within 0.03 Å of the higher symmetry of space group Cmcm.", "The magnetic order is undecided, since the lowest states are too close to rank with confidence.", "The gap depends on the order: in r²SCAN+U and on the same k-points, another state, with a net moment of 1.0 μB per formula unit, has a gap that is 0.18 eV narrower."]}, "run_times": {"this_property": ["HSE06 single point (18 atoms, 3×3×3 k-mesh, spin-polarised): 3.7 min on 16 vCPUs (AMD EPYC).", "HSE06 DFPT permittivity and Born charges with their ground state (18 atoms, 3×3×3 k-mesh, further k-points of its own for the field's response, spin-polarised): 3.1 min on 32 vCPUs (AMD EPYC).", "Together these used 2.6 vCPU-hours."]}}